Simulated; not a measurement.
{"material": "amorphous Ti₀.₇Ga₀.₃O₁.₈₅ on 4H-SiC", "family": "amorphous insulators on GaN and silicon carbide", "design": {"channel": "4H-SiC", "host": "Ti", "guest": "Ga", "share": 0.3, "nitrogen": 0}, "what": "one periodic stack of amorphous Ti₀.₇Ga₀.₃O₁.₈₅ and 4H-SiC(0001), with two interfaces", "formula": "Ga10Ti24C120H24O75Si120", "method": "Quenched from the melt with the learned potential PET-MAD, and partly relaxed in r²SCAN with the channel's inner planes held. The barriers use this stack's line-up, HSE06 edges for the channel, and dielectric-dependent PBE0 edges for the vibrating glass. The channel is two mirrored halves, whose backs are capped with hydrogen and face each other across a gap.", "check_against_measurements": {"summary": "Barriers for holes were compared with 18 photoemission values from three groups, mostly of simple oxides on GaN. A change of insulator within one group's values was 0.63 eV off, against 1.03 eV for predicting no change, but among the metal oxides alone it was hardly better than predicting no change. Barriers for electrons failed the same check (1.6 eV off, no better than no change), and oxynitrides, the interface's own dipole and the other properties are unchecked.", "properties": {"barrier for holes": {"bar": "missed, with an error in a change of 0.63 eV, where 0.5 was allowed and predicting no change gives 1.03", "least_change_taken_as_resolved": "0.65 eV"}}, "failed": {"barrier for electrons": "an error in a change of 1.63 eV, against a bar of 0.50 and 1.60 for predicting no change"}}, "known_limit": "Against 12 measured cases on GaN and SiC, ten of this method's conduction edges were within about 0.8 eV, as often high as low. MgO's was about 3 eV too low, and that of an oxide of Al and Ti 1.5 eV too high. So a change in the barrier for electrons between insulators was no better than predicting none.", "caveats": ["By our own rule, a cell is partly crystallised if its cations' strongest Bragg peak is over half a perfect crystal's. Glassy ones have 0.15 to 0.4 of it, and some lie between.", "The hybrid's gaps of these glasses can miss those of real films by about 2 eV either way. Silica's is 9.9 eV against a measured 8.9 (Afanas'ev and Stesmans, 2000), and MgO's barriers on GaN are 2.3 eV for holes and 0.1 for electrons, against a measured 1.2 and 2.8 (Supardan and colleagues, 2019)."], "quench_ps": 13.8, "partly_crystallised": false, "strongest_bragg_peak_of_the_cations": 0.199, "barriers_ev": {"electrons": -0.345, "holes": 2.228}, "r2scan_gap_at_one_k_point_ev": 1.03, "largest_force_left_ev_angstrom": 0.139, "structure_from_learned_potential": {"lattice_angstrom": [[9.228, 5.328, 0.0], [-9.228, 5.328, 0.0], [0.0, 0.0, 44.764]], "sites_fractional": [["Si", 0.9983, 0.5057, 0.6131], ["Si", 0.1673, 0.8359, 0.6114], ["Si", 0.9967, 0.0004, 0.6114], ["Si", 0.1668, 0.3331, 0.6127], ["Si", 0.3327, 0.6691, 0.6119], ["Si", 0.3315, 0.1703, 0.612], ["Si", 0.4978, 0.5024, 0.6119], ["Si", 0.6646, 0.833, 0.6114], ["Si", 0.4975, 0.0033, 0.6122], ["Si", 0.6627, 0.3343, 0.6114], ["Si", 0.833, 0.6689, 0.6117], ["Si", 0.8324, 0.1697, 0.6122], ["C", 0.1665, 0.6685, 0.5981], ["C", 0.3322, 0.0034, 0.5979], ["C", 0.164, 0.1665, 0.5979], ["C", 0.3315, 0.5019, 0.5982], ["C", 0.499, 0.8363, 0.5983], ["C", 0.4974, 0.3363, 0.5977], ["C", 0.6655, 0.6668, 0.5977], ["C", 0.8307, 0.0017, 0.5979], ["C", 0.6652, 0.1679, 0.5982], ["C", 0.831, 0.501, 0.5982], ["C", 0.0003, 0.8349, 0.5977], ["C", 0.0006, 0.3376, 0.5995], ["Si", 0.1666, 0.6666, 0.556], ["Si", 0.3331, 0.0006, 0.5559], ["Si", 0.1662, 0.1665, 0.5559], ["Si", 0.3329, 0.5002, 0.556], ["Si", 0.4998, 0.834, 0.556], ["Si", 0.4995, 0.334, 0.5558], ["Si", 0.6664, 0.6663, 0.5558], ["Si", 0.8327, 0.0004, 0.5559], ["Si", 0.6663, 0.1666, 0.556], ["Si", 0.8329, 0.5001, 0.5561], ["Si", 0.0002, 0.8337, 0.5558], ["Si", 0.0003, 0.3344, 0.5566], ["C", 0.1667, 0.5, 0.542], ["C", 0.3333, 0.8333, 0.542], ["C", 0.1667, 1.0, 0.542], ["C", 0.3333, 0.3333, 0.542], ["C", 0.5, 0.6667, 0.542], ["C", 0.5, 0.1667, 0.542], ["C", 0.6667, 0.5, 0.542], ["C", 0.8333, 0.8333, 0.542], ["C", 0.6667, 1.0, 0.542], ["C", 0.8333, 0.3333, 0.542], ["C", 0.0, 0.6667, 0.542], ["C", 0.0, 0.1667, 0.542], ["Si", 0.1667, 0.5, 0.4997], ["Si", 0.3333, 0.8333, 0.4997], ["Si", 0.1667, 1.0, 0.4997], ["Si", 0.3333, 0.3333, 0.4997], ["Si", 0.5, 0.6667, 0.4997], ["Si", 0.5, 0.1667, 0.4997], ["Si", 0.6667, 0.5, 0.4997], ["Si", 0.8333, 0.8333, 0.4997], ["Si", 0.6667, 1.0, 0.4997], ["Si", 0.8333, 0.3333, 0.4997], ["Si", 0.0, 0.6667, 0.4997], ["Si", 0.0, 0.1667, 0.4997], ["C", 0.1667, 0.6667, 0.4856], ["C", 0.3333, 0.0, 0.4856], ["C", 0.1667, 0.1667, 0.4856], ["C", 0.3333, 0.5, 0.4856], ["C", 0.5, 0.8333, 0.4856], ["C", 0.5, 0.3333, 0.4856], ["C", 0.6667, 0.6667, 0.4856], ["C", 0.8333, 0.0, 0.4856], ["C", 0.6667, 0.1667, 0.4856], ["C", 0.8333, 0.5, 0.4856], ["C", 0.0, 0.8333, 0.4856], ["C", 0.0, 0.3333, 0.4856], ["Si", 0.1667, 0.6667, 0.4434], ["Si", 0.3333, 0.0, 0.4434], ["Si", 0.1667, 0.1667, 0.4434], ["Si", 0.3333, 0.5, 0.4434], ["Si", 0.5, 0.8333, 0.4434], ["Si", 0.5, 0.3333, 0.4434], ["Si", 0.6667, 0.6667, 0.4434], ["Si", 0.8333, 0.0, 0.4434], ["Si", 0.6667, 0.1667, 0.4434], ["Si", 0.8333, 0.5, 0.4434], ["Si", 0.0, 0.8333, 0.4434], ["Si", 0.0, 0.3333, 0.4434], ["C", 1.0, 0.5, 0.4295], ["C", 0.1667, 0.8333, 0.4295], ["C", 0.0, 0.0, 0.4295], ["C", 0.1667, 0.3333, 0.4295], ["C", 0.3333, 0.6667, 0.4295], ["C", 0.3333, 0.1667, 0.4295], ["C", 0.5, 0.5, 0.4295], ["C", 0.6667, 0.8333, 0.4295], ["C", 0.5, 1.0, 0.4295], ["C", 0.6667, 0.3333, 0.4295], ["C", 0.8333, 0.6667, 0.4295], ["C", 0.8333, 0.1667, 0.4295], ["Si", 1.0, 0.5, 0.3872], ["Si", 0.1667, 0.8333, 0.3872], ["Si", 0.0, 0.0, 0.3872], ["Si", 0.1667, 0.3333, 0.3872], ["Si", 0.3333, 0.6667, 0.3872], ["Si", 0.3333, 0.1667, 0.3872], ["Si", 0.5, 0.5, 0.3872], ["Si", 0.6667, 0.8333, 0.3872], ["Si", 0.5, 1.0, 0.3872], ["Si", 0.6667, 0.3333, 0.3872], ["Si", 0.8333, 0.6667, 0.3872], ["Si", 0.8333, 0.1667, 0.3872], ["C", 0.1667, 0.6667, 0.3731], ["C", 0.3333, 0.0, 0.3731], ["C", 0.1667, 0.1667, 0.3731], ["C", 0.3333, 0.5, 0.3731], ["C", 0.5, 0.8333, 0.3731], ["C", 0.5, 0.3333, 0.3731], ["C", 0.6667, 0.6667, 0.3731], ["C", 0.8333, 0.0, 0.3731], ["C", 0.6667, 0.1667, 0.3731], ["C", 0.8333, 0.5, 0.3731], ["C", 0.0, 0.8333, 0.3731], ["C", 0.0, 0.3333, 0.3731], ["H", 0.1667, 0.6667, 0.3492], ["H", 0.3333, 0.0, 0.3492], ["H", 0.1667, 0.1667, 0.3492], ["H", 0.3333, 0.5, 0.3492], ["H", 0.5, 0.8333, 0.3492], ["H", 0.5, 0.3333, 0.3492], ["H", 0.6667, 0.6667, 0.3492], ["H", 0.8333, 0.0, 0.3492], ["H", 0.6667, 0.1667, 0.3492], ["H", 0.8333, 0.5, 0.3492], ["H", 0.0, 0.8333, 0.3492], ["H", 0.0, 0.3333, 0.3492], ["Si", 0.0046, 0.5049, 0.001], ["Si", 0.1661, 0.8347, 0.9997], ["Si", 0.9985, 0.0018, 0.9993], ["Si", 0.1684, 0.3377, 0.9981], ["Si", 0.3348, 0.6735, 0.9988], ["Si", 0.336, 0.1684, 0.9991], ["Si", 0.4996, 0.5016, 0.9975], ["Si", 0.6641, 0.836, 0.0021], ["Si", 0.5032, 0.0051, 0.0002], ["Si", 0.6738, 0.3358, 0.9992], ["Si", 0.8347, 0.67, 0.9988], ["Si", 0.834, 0.1682, 0.0014], ["C", 0.1694, 0.6707, 0.0146], ["C", 0.3346, 0.0022, 0.0137], ["C", 0.1679, 0.1699, 0.0124], ["C", 0.3341, 0.5039, 0.0126], ["C", 0.4986, 0.8367, 0.0146], ["C", 0.504, 0.3365, 0.0126], ["C", 0.6659, 0.6674, 0.013], ["C", 0.8338, 0.0016, 0.015], ["C", 0.6683, 0.169, 0.0147], ["C", 0.8362, 0.5043, 0.0136], ["C", 0.9999, 0.8364, 0.0136], ["C", 0.0023, 0.3352, 0.0138], ["Si", 0.1675, 0.6675, 0.0563], ["Si", 0.3336, 0.0004, 0.0559], ["Si", 0.1669, 0.1674, 0.0554], ["Si", 0.3334, 0.5006, 0.0554], ["Si", 0.4991, 0.8337, 0.0565], ["Si", 0.5008, 0.334, 0.0553], ["Si", 0.6663, 0.6661, 0.0557], ["Si", 0.8336, 0.0002, 0.0566], ["Si", 0.6666, 0.167, 0.0565], ["Si", 0.8336, 0.5009, 0.0559], ["Si", 0.9998, 0.8338, 0.0559], ["Si", 0.0009, 0.3337, 0.0561], ["C", 0.1667, 0.5, 0.0702], ["C", 0.3333, 0.8333, 0.0702], ["C", 0.1667, 1.0, 0.0702], ["C", 0.3333, 0.3333, 0.0702], ["C", 0.5, 0.6667, 0.0702], ["C", 0.5, 0.1667, 0.0702], ["C", 0.6667, 0.5, 0.0702], ["C", 0.8333, 0.8333, 0.0702], ["C", 0.6667, 1.0, 0.0702], ["C", 0.8333, 0.3333, 0.0702], ["C", 0.0, 0.6667, 0.0702], ["C", 0.0, 0.1667, 0.0702], ["Si", 0.1667, 0.5, 0.1125], ["Si", 0.3333, 0.8333, 0.1125], ["Si", 0.1667, 1.0, 0.1125], ["Si", 0.3333, 0.3333, 0.1125], ["Si", 0.5, 0.6667, 0.1125], ["Si", 0.5, 0.1667, 0.1125], ["Si", 0.6667, 0.5, 0.1125], ["Si", 0.8333, 0.8333, 0.1125], ["Si", 0.6667, 1.0, 0.1125], ["Si", 0.8333, 0.3333, 0.1125], ["Si", 0.0, 0.6667, 0.1125], ["Si", 0.0, 0.1667, 0.1125], ["C", 0.1667, 0.6667, 0.1266], ["C", 0.3333, 0.0, 0.1266], ["C", 0.1667, 0.1667, 0.1266], ["C", 0.3333, 0.5, 0.1266], ["C", 0.5, 0.8333, 0.1266], ["C", 0.5, 0.3333, 0.1266], ["C", 0.6667, 0.6667, 0.1266], ["C", 0.8333, 0.0, 0.1266], ["C", 0.6667, 0.1667, 0.1266], ["C", 0.8333, 0.5, 0.1266], ["C", 0.0, 0.8333, 0.1266], ["C", 0.0, 0.3333, 0.1266], ["Si", 0.1667, 0.6667, 0.1688], ["Si", 0.3333, 0.0, 0.1688], ["Si", 0.1667, 0.1667, 0.1688], ["Si", 0.3333, 0.5, 0.1688], ["Si", 0.5, 0.8333, 0.1688], ["Si", 0.5, 0.3333, 0.1688], ["Si", 0.6667, 0.6667, 0.1688], ["Si", 0.8333, 0.0, 0.1688], ["Si", 0.6667, 0.1667, 0.1688], ["Si", 0.8333, 0.5, 0.1688], ["Si", 0.0, 0.8333, 0.1688], ["Si", 0.0, 0.3333, 0.1688], ["C", 1.0, 0.5, 0.1827], ["C", 0.1667, 0.8333, 0.1827], ["C", 0.0, 0.0, 0.1827], ["C", 0.1667, 0.3333, 0.1827], ["C", 0.3333, 0.6667, 0.1827], ["C", 0.3333, 0.1667, 0.1827], ["C", 0.5, 0.5, 0.1827], ["C", 0.6667, 0.8333, 0.1827], ["C", 0.5, 1.0, 0.1827], ["C", 0.6667, 0.3333, 0.1827], ["C", 0.8333, 0.6667, 0.1827], ["C", 0.8333, 0.1667, 0.1827], ["Si", 1.0, 0.5, 0.225], ["Si", 0.1667, 0.8333, 0.225], ["Si", 0.0, 0.0, 0.225], ["Si", 0.1667, 0.3333, 0.225], ["Si", 0.3333, 0.6667, 0.225], ["Si", 0.3333, 0.1667, 0.225], ["Si", 0.5, 0.5, 0.225], ["Si", 0.6667, 0.8333, 0.225], ["Si", 0.5, 1.0, 0.225], ["Si", 0.6667, 0.3333, 0.225], ["Si", 0.8333, 0.6667, 0.225], ["Si", 0.8333, 0.1667, 0.225], ["C", 0.1667, 0.6667, 0.2391], ["C", 0.3333, 0.0, 0.2391], ["C", 0.1667, 0.1667, 0.2391], ["C", 0.3333, 0.5, 0.2391], ["C", 0.5, 0.8333, 0.2391], ["C", 0.5, 0.3333, 0.2391], ["C", 0.6667, 0.6667, 0.2391], ["C", 0.8333, 0.0, 0.2391], ["C", 0.6667, 0.1667, 0.2391], ["C", 0.8333, 0.5, 0.2391], ["C", 0.0, 0.8333, 0.2391], ["C", 0.0, 0.3333, 0.2391], ["H", 0.1667, 0.6667, 0.263], ["H", 0.3333, 0.0, 0.263], ["H", 0.1667, 0.1667, 0.263], ["H", 0.3333, 0.5, 0.263], ["H", 0.5, 0.8333, 0.263], ["H", 0.5, 0.3333, 0.263], ["H", 0.6667, 0.6667, 0.263], ["H", 0.8333, 0.0, 0.263], ["H", 0.6667, 0.1667, 0.263], ["H", 0.8333, 0.5, 0.263], ["H", 0.0, 0.8333, 0.263], ["H", 0.0, 0.3333, 0.263], ["O", 0.0111, 0.2766, 0.7609], ["O", 0.2663, 0.2876, 0.8189], ["O", 0.669, 0.191, 0.6967], ["Ti", 0.1479, 0.4132, 0.7313], ["O", 0.2936, 0.5542, 0.8507], ["O", 0.8445, 0.6845, 0.6481], ["O", 0.3281, 0.4864, 0.6977], ["O", 0.1626, 0.8316, 0.9641], ["O", 0.7245, 0.9229, 0.8008], ["O", 0.5128, 0.3714, 0.7894], ["Ti", 0.7551, 0.2403, 0.9334], ["Ti", 0.3202, 0.8492, 0.6764], ["O", 0.1823, 0.1825, 0.7068], ["O", 0.6541, 0.7173, 0.7001], ["Ti", 0.2774, 0.8518, 0.8207], ["O", 0.9829, 0.8946, 0.8116], ["Ga", 0.5413, 0.7757, 0.794], ["Ti", 0.7801, 0.6397, 0.723], ["O", 0.3401, 0.1842, 0.6485], ["O", 0.1641, 0.7307, 0.6997], ["O", 0.8504, 0.5365, 0.7028], ["O", 0.2911, 0.4022, 0.7587], ["Ga", 0.433, 0.853, 0.9383], ["O", 0.9966, 0.7929, 0.9058], ["Ti", 0.2962, 0.3026, 0.6779], ["Ti", 0.4899, 0.4963, 0.7679], ["O", 0.9313, 0.3532, 0.9158], ["O", 0.1583, 0.6434, 0.9112], ["O", 0.1519, 0.9155, 0.7369], ["Ti", 0.5882, 0.144, 0.8312], ["O", 0.0213, 0.5069, 0.965], ["O", 0.7676, 0.8346, 0.9161], ["Ti", 0.6155, 0.8556, 0.7224], ["O", 0.7853, 0.9119, 0.8614], ["O", 0.3348, 0.1709, 0.9628], ["Ti", 0.2086, 0.7714, 0.747], ["O", 0.4974, 0.5961, 0.805], ["O", 0.8336, 0.671, 0.9625], ["Ti", 0.8332, 0.8629, 0.6729], ["O", 0.4842, 0.5091, 0.649], ["Ga", 0.1503, 0.8091, 0.9243], ["O", 0.7958, 0.9913, 0.6968], ["Ti", 0.4679, 0.6376, 0.6755], ["O", 0.4007, 0.2858, 0.9103], ["Ti", 0.5771, 0.3764, 0.8849], ["O", 0.173, 0.8288, 0.6482], ["Ti", 0.8403, 0.0971, 0.7737], ["O", 0.3833, 0.0642, 0.8195], ["O", 0.8347, 0.1758, 0.6486], ["Ti", 0.8308, 0.1814, 0.689], ["O", 0.5999, 0.0208, 0.8544], ["O", 0.9289, 0.8002, 0.6967], ["Ga", 0.3445, 0.392, 0.9352], ["O", 0.4931, 0.4996, 0.9611], ["O", 0.9089, 0.9871, 0.7583], ["Ti", 0.106, 0.471, 0.9334], ["O", 0.9604, 0.1538, 0.8109], ["O", 0.5105, 0.4681, 0.8632], ["O", 0.4804, 0.0057, 0.6488], ["O", 0.1552, 0.7988, 0.7862], ["O", 0.4695, 0.8061, 0.6955], ["Ti", 0.0167, 0.8988, 0.7711], ["Ga", 0.1406, 0.2565, 0.7873], ["Ti", 0.2971, 0.6539, 0.8822], ["O", 0.4315, 0.1492, 0.755], ["O", 0.4765, 0.7934, 0.9004], ["O", 0.8841, 0.7197, 0.7565], ["O", 0.6702, 0.1496, 0.7925], ["O", 0.9934, 0.5312, 0.6491], ["O", 0.6292, 0.3015, 0.8511], ["O", 0.3446, 0.681, 0.649], ["Ga", 0.3564, 0.1931, 0.7958], ["O", 0.1742, 0.3507, 0.9605], ["Ga", 0.4238, 0.1383, 0.9313], ["O", 0.3413, 0.9473, 0.9167], ["Ga", 0.5411, 0.065, 0.7609], ["O", 0.4157, 0.8312, 0.8049], ["O", 0.1808, 0.3214, 0.6486], ["Ti", 0.9802, 0.6572, 0.6763], ["O", 0.9753, 0.0004, 0.9627], ["O", 0.5548, 0.7293, 0.7539], ["O", 0.6012, 0.2178, 0.9106], ["O", 0.6883, 0.0381, 0.7435], ["Ga", 0.6553, 0.9361, 0.8837], ["Ti", 0.5214, 0.1914, 0.6756], ["O", 0.661, 0.8138, 0.6477], ["O", 0.7245, 0.5283, 0.9028], ["Ti", 0.8092, 0.9751, 0.9437], ["Ti", 0.8736, 0.9673, 0.8273], ["O", 0.1642, 0.5766, 0.7442], ["O", 0.9754, 0.9874, 0.6476], ["O", 0.6434, 0.3215, 0.6474], ["O", 0.7342, 0.059, 0.9156], ["O", 0.447, 0.2812, 0.6988], ["O", 0.655, 0.85, 0.9656], ["O", 0.3554, 0.0153, 0.6964], ["O", 0.2446, 0.7698, 0.8564], ["O", 0.0008, 0.329, 0.7036], ["Ti", 0.2882, 0.1048, 0.7263], ["Ti", 0.8226, 0.6989, 0.9224], ["O", 0.1867, 0.1152, 0.7719], ["O", 0.8312, 0.1597, 0.9647], ["O", 0.6063, 0.5092, 0.7371], ["O", 0.6971, 0.3266, 0.9633], ["O", 0.5132, 0.0152, 0.963], ["Ga", 0.3897, 0.4672, 0.836], ["O", 0.3383, 0.6885, 0.9619], ["O", 0.2677, 0.4838, 0.9106], ["O", 0.3983, 0.8787, 0.7471]]}, "structure_after_r2scan": {"lattice_angstrom": [[9.228, 5.328, 0.0], [-9.228, 5.328, 0.0], [0.0, 0.0, 44.764]], "sites_fractional": [["Si", 0.9988, 0.5023, 0.613], ["Si", 0.1675, 0.8327, 0.6115], ["Si", 0.9969, 0.9975, 0.6116], ["Si", 0.1676, 0.3298, 0.6132], ["Si", 0.3331, 0.666, 0.612], ["Si", 0.3323, 0.1666, 0.6121], ["Si", 0.4984, 0.4987, 0.6118], ["Si", 0.6644, 0.8293, 0.6115], ["Si", 0.4986, 0.0001, 0.6119], ["Si", 0.6636, 0.3313, 0.6118], ["Si", 0.8335, 0.6661, 0.6119], ["Si", 0.8331, 0.1666, 0.6123], ["C", 0.1668, 0.6658, 0.5982], ["C", 0.3326, 0.0003, 0.5981], ["C", 0.1645, 0.1637, 0.5983], ["C", 0.3319, 0.499, 0.5985], ["C", 0.4995, 0.8332, 0.5984], ["C", 0.4983, 0.3332, 0.5979], ["C", 0.666, 0.664, 0.5979], ["C", 0.8308, 0.9987, 0.5982], ["C", 0.6662, 0.1656, 0.5983], ["C", 0.8314, 0.4984, 0.5985], ["C", 0.0006, 0.8325, 0.598], ["C", 0.0014, 0.3347, 0.5998], ["Si", 0.1667, 0.6662, 0.556], ["Si", 0.333, 0.0001, 0.5559], ["Si", 0.1662, 0.1659, 0.5561], ["Si", 0.3328, 0.4997, 0.5561], ["Si", 0.5, 0.8335, 0.556], ["Si", 0.4997, 0.3335, 0.5559], ["Si", 0.6665, 0.6657, 0.5558], ["Si", 0.8326, 0.9998, 0.556], ["Si", 0.6665, 0.1662, 0.556], ["Si", 0.8328, 0.4996, 0.5561], ["Si", 0.0004, 0.8333, 0.5559], ["Si", 0.0006, 0.3339, 0.5567], ["C", 0.1667, 0.5, 0.542], ["C", 0.3333, 0.8333, 0.542], ["C", 0.1667, 1.0, 0.542], ["C", 0.3333, 0.3333, 0.542], ["C", 0.5, 0.6667, 0.542], ["C", 0.5, 0.1667, 0.542], ["C", 0.6667, 0.5, 0.542], ["C", 0.8333, 0.8333, 0.542], ["C", 0.6667, 1.0, 0.542], ["C", 0.8333, 0.3333, 0.542], ["C", 0.0, 0.6667, 0.542], ["C", 0.0, 0.1667, 0.542], ["Si", 0.1667, 0.5, 0.4997], ["Si", 0.3333, 0.8333, 0.4997], ["Si", 0.1667, 1.0, 0.4997], ["Si", 0.3333, 0.3333, 0.4997], ["Si", 0.5, 0.6667, 0.4997], ["Si", 0.5, 0.1667, 0.4997], ["Si", 0.6667, 0.5, 0.4997], ["Si", 0.8333, 0.8333, 0.4997], ["Si", 0.6667, 1.0, 0.4997], ["Si", 0.8333, 0.3333, 0.4997], ["Si", 0.0, 0.6667, 0.4997], ["Si", 0.0, 0.1667, 0.4997], ["C", 0.1667, 0.6667, 0.4856], ["C", 0.3333, 0.0, 0.4856], ["C", 0.1667, 0.1667, 0.4856], ["C", 0.3333, 0.5, 0.4856], ["C", 0.5, 0.8333, 0.4856], ["C", 0.5, 0.3333, 0.4856], ["C", 0.6667, 0.6667, 0.4856], ["C", 0.8333, 0.0, 0.4856], ["C", 0.6667, 0.1667, 0.4856], ["C", 0.8333, 0.5, 0.4856], ["C", 0.0, 0.8333, 0.4856], ["C", 0.0, 0.3333, 0.4856], ["Si", 0.1667, 0.6667, 0.4434], ["Si", 0.3333, 0.0, 0.4434], ["Si", 0.1667, 0.1667, 0.4434], ["Si", 0.3333, 0.5, 0.4434], ["Si", 0.5, 0.8333, 0.4434], ["Si", 0.5, 0.3333, 0.4434], ["Si", 0.6667, 0.6667, 0.4434], ["Si", 0.8333, 0.0, 0.4434], ["Si", 0.6667, 0.1667, 0.4434], ["Si", 0.8333, 0.5, 0.4434], ["Si", 0.0, 0.8333, 0.4434], ["Si", 0.0, 0.3333, 0.4434], ["C", 1.0, 0.5, 0.4295], ["C", 0.1667, 0.8333, 0.4295], ["C", 0.0, 0.0, 0.4295], ["C", 0.1667, 0.3333, 0.4295], ["C", 0.3333, 0.6667, 0.4295], ["C", 0.3333, 0.1667, 0.4295], ["C", 0.5, 0.5, 0.4295], ["C", 0.6667, 0.8333, 0.4295], ["C", 0.5, 1.0, 0.4295], ["C", 0.6667, 0.3333, 0.4295], ["C", 0.8333, 0.6667, 0.4295], ["C", 0.8333, 0.1667, 0.4295], ["Si", 1.0, 0.5, 0.3872], ["Si", 0.1667, 0.8333, 0.3872], ["Si", 0.0, 0.0, 0.3872], ["Si", 0.1667, 0.3333, 0.3872], ["Si", 0.3333, 0.6667, 0.3872], ["Si", 0.3333, 0.1667, 0.3872], ["Si", 0.5, 0.5, 0.3872], ["Si", 0.6667, 0.8333, 0.3872], ["Si", 0.5, 1.0, 0.3872], ["Si", 0.6667, 0.3333, 0.3872], ["Si", 0.8333, 0.6667, 0.3872], ["Si", 0.8333, 0.1667, 0.3872], ["C", 0.1667, 0.6667, 0.3731], ["C", 0.3333, 0.0, 0.3731], ["C", 0.1667, 0.1667, 0.3731], ["C", 0.3333, 0.5, 0.3731], ["C", 0.5, 0.8333, 0.3731], ["C", 0.5, 0.3333, 0.3731], ["C", 0.6667, 0.6667, 0.3731], ["C", 0.8333, 0.0, 0.3731], ["C", 0.6667, 0.1667, 0.3731], ["C", 0.8333, 0.5, 0.3731], ["C", 0.0, 0.8333, 0.3731], ["C", 0.0, 0.3333, 0.3731], ["H", 0.1667, 0.6667, 0.3492], ["H", 0.3333, 0.0, 0.3492], ["H", 0.1667, 0.1667, 0.3492], ["H", 0.3333, 0.5, 0.3492], ["H", 0.5, 0.8333, 0.3492], ["H", 0.5, 0.3333, 0.3492], ["H", 0.6667, 0.6667, 0.3492], ["H", 0.8333, 0.0, 0.3492], ["H", 0.6667, 0.1667, 0.3492], ["H", 0.8333, 0.5, 0.3492], ["H", 0.0, 0.8333, 0.3492], ["H", 0.0, 0.3333, 0.3492], ["Si", 0.004, 0.5027, 0.0013], ["Si", 0.1645, 0.8317, 0.9999], ["Si", 0.9978, 0.9993, 0.9999], ["Si", 0.1676, 0.3353, 0.9987], ["Si", 0.334, 0.6708, 0.9993], ["Si", 0.3348, 0.1658, 0.9993], ["Si", 0.4988, 0.4989, 0.9979], ["Si", 0.6632, 0.8334, 0.0025], ["Si", 0.502, 0.0024, 0.0005], ["Si", 0.6735, 0.333, 0.9994], ["Si", 0.8334, 0.6675, 0.9994], ["Si", 0.8326, 0.1648, 0.0019], ["C", 0.1685, 0.6684, 0.0147], ["C", 0.3334, 0.9997, 0.0136], ["C", 0.1672, 0.1677, 0.0126], ["C", 0.3336, 0.5017, 0.0128], ["C", 0.4981, 0.8346, 0.0148], ["C", 0.5034, 0.3339, 0.0125], ["C", 0.665, 0.6653, 0.0132], ["C", 0.833, 0.9991, 0.0153], ["C", 0.6673, 0.1664, 0.0149], ["C", 0.8357, 0.5022, 0.0137], ["C", 0.9992, 0.8341, 0.0138], ["C", 0.001, 0.3327, 0.0139], ["Si", 0.1673, 0.6671, 0.0563], ["Si", 0.3334, 0.9999, 0.0559], ["Si", 0.1667, 0.1669, 0.0556], ["Si", 0.3333, 0.5003, 0.0555], ["Si", 0.4989, 0.8334, 0.0566], ["Si", 0.5009, 0.3335, 0.0554], ["Si", 0.666, 0.6657, 0.0559], ["Si", 0.8334, 0.9998, 0.0568], ["Si", 0.6663, 0.1664, 0.0566], ["Si", 0.8336, 0.5005, 0.056], ["Si", 0.9997, 0.8334, 0.056], ["Si", 0.0006, 0.3332, 0.0562], ["C", 0.1667, 0.5, 0.0702], ["C", 0.3333, 0.8333, 0.0702], ["C", 0.1667, 1.0, 0.0702], ["C", 0.3333, 0.3333, 0.0702], ["C", 0.5, 0.6667, 0.0702], ["C", 0.5, 0.1667, 0.0702], ["C", 0.6667, 0.5, 0.0702], ["C", 0.8333, 0.8333, 0.0702], ["C", 0.6667, 1.0, 0.0702], ["C", 0.8333, 0.3333, 0.0702], ["C", 0.0, 0.6667, 0.0702], ["C", 0.0, 0.1667, 0.0702], ["Si", 0.1667, 0.5, 0.1125], ["Si", 0.3333, 0.8333, 0.1125], ["Si", 0.1667, 1.0, 0.1125], ["Si", 0.3333, 0.3333, 0.1125], ["Si", 0.5, 0.6667, 0.1125], ["Si", 0.5, 0.1667, 0.1125], ["Si", 0.6667, 0.5, 0.1125], ["Si", 0.8333, 0.8333, 0.1125], ["Si", 0.6667, 1.0, 0.1125], ["Si", 0.8333, 0.3333, 0.1125], ["Si", 0.0, 0.6667, 0.1125], ["Si", 0.0, 0.1667, 0.1125], ["C", 0.1667, 0.6667, 0.1266], ["C", 0.3333, 0.0, 0.1266], ["C", 0.1667, 0.1667, 0.1266], ["C", 0.3333, 0.5, 0.1266], ["C", 0.5, 0.8333, 0.1266], ["C", 0.5, 0.3333, 0.1266], ["C", 0.6667, 0.6667, 0.1266], ["C", 0.8333, 0.0, 0.1266], ["C", 0.6667, 0.1667, 0.1266], ["C", 0.8333, 0.5, 0.1266], ["C", 0.0, 0.8333, 0.1266], ["C", 0.0, 0.3333, 0.1266], ["Si", 0.1667, 0.6667, 0.1688], ["Si", 0.3333, 0.0, 0.1688], ["Si", 0.1667, 0.1667, 0.1688], ["Si", 0.3333, 0.5, 0.1688], ["Si", 0.5, 0.8333, 0.1688], ["Si", 0.5, 0.3333, 0.1688], ["Si", 0.6667, 0.6667, 0.1688], ["Si", 0.8333, 0.0, 0.1688], ["Si", 0.6667, 0.1667, 0.1688], ["Si", 0.8333, 0.5, 0.1688], ["Si", 0.0, 0.8333, 0.1688], ["Si", 0.0, 0.3333, 0.1688], ["C", 1.0, 0.5, 0.1827], ["C", 0.1667, 0.8333, 0.1827], ["C", 0.0, 0.0, 0.1827], ["C", 0.1667, 0.3333, 0.1827], ["C", 0.3333, 0.6667, 0.1827], ["C", 0.3333, 0.1667, 0.1827], ["C", 0.5, 0.5, 0.1827], ["C", 0.6667, 0.8333, 0.1827], ["C", 0.5, 1.0, 0.1827], ["C", 0.6667, 0.3333, 0.1827], ["C", 0.8333, 0.6667, 0.1827], ["C", 0.8333, 0.1667, 0.1827], ["Si", 1.0, 0.5, 0.225], ["Si", 0.1667, 0.8333, 0.225], ["Si", 0.0, 0.0, 0.225], ["Si", 0.1667, 0.3333, 0.225], ["Si", 0.3333, 0.6667, 0.225], ["Si", 0.3333, 0.1667, 0.225], ["Si", 0.5, 0.5, 0.225], ["Si", 0.6667, 0.8333, 0.225], ["Si", 0.5, 1.0, 0.225], ["Si", 0.6667, 0.3333, 0.225], ["Si", 0.8333, 0.6667, 0.225], ["Si", 0.8333, 0.1667, 0.225], ["C", 0.1667, 0.6667, 0.2391], ["C", 0.3333, 0.0, 0.2391], ["C", 0.1667, 0.1667, 0.2391], ["C", 0.3333, 0.5, 0.2391], ["C", 0.5, 0.8333, 0.2391], ["C", 0.5, 0.3333, 0.2391], ["C", 0.6667, 0.6667, 0.2391], ["C", 0.8333, 0.0, 0.2391], ["C", 0.6667, 0.1667, 0.2391], ["C", 0.8333, 0.5, 0.2391], ["C", 0.0, 0.8333, 0.2391], ["C", 0.0, 0.3333, 0.2391], ["H", 0.1667, 0.6667, 0.263], ["H", 0.3333, 0.0, 0.263], ["H", 0.1667, 0.1667, 0.263], ["H", 0.3333, 0.5, 0.263], ["H", 0.5, 0.8333, 0.263], ["H", 0.5, 0.3333, 0.263], ["H", 0.6667, 0.6667, 0.263], ["H", 0.8333, 0.0, 0.263], ["H", 0.6667, 0.1667, 0.263], ["H", 0.8333, 0.5, 0.263], ["H", 0.0, 0.8333, 0.263], ["H", 0.0, 0.3333, 0.263], ["O", 0.0265, 0.2646, 0.7615], ["O", 0.2793, 0.2773, 0.8192], ["O", 0.6724, 0.1774, 0.6974], ["Ti", 0.161, 0.3996, 0.7305], ["O", 0.3116, 0.5477, 0.8518], ["O", 0.8451, 0.68, 0.6486], ["O", 0.3358, 0.4787, 0.698], ["O", 0.1576, 0.8257, 0.9644], ["O", 0.737, 0.9071, 0.8011], ["O", 0.5253, 0.3575, 0.79], ["Ti", 0.7538, 0.2313, 0.9341], ["Ti", 0.3245, 0.8387, 0.675], ["O", 0.1928, 0.1785, 0.7076], ["O", 0.6532, 0.7061, 0.6999], ["Ti", 0.2829, 0.8346, 0.8207], ["O", 0.9984, 0.879, 0.8117], ["Ga", 0.5517, 0.7641, 0.7939], ["Ti", 0.7898, 0.6329, 0.7233], ["O", 0.3417, 0.1763, 0.6488], ["O", 0.1705, 0.7215, 0.6993], ["O", 0.8634, 0.5333, 0.7035], ["O", 0.3038, 0.3885, 0.7589], ["Ga", 0.4344, 0.8468, 0.9387], ["O", 0.9908, 0.7805, 0.9073], ["Ti", 0.302, 0.2955, 0.6773], ["Ti", 0.5011, 0.4817, 0.7684], ["O", 0.9313, 0.344, 0.9167], ["O", 0.1597, 0.6343, 0.9114], ["O", 0.1669, 0.9055, 0.7369], ["Ti", 0.5923, 0.1221, 0.8329], ["O", 0.0224, 0.5033, 0.9652], ["O", 0.7569, 0.8208, 0.916], ["Ti", 0.6163, 0.8471, 0.7229], ["O", 0.8044, 0.9059, 0.8618], ["O", 0.3328, 0.1673, 0.9629], ["Ti", 0.2245, 0.7604, 0.7459], ["O", 0.5095, 0.5844, 0.805], ["O", 0.8296, 0.6671, 0.9629], ["Ti", 0.8341, 0.8529, 0.6724], ["O", 0.4861, 0.5003, 0.6492], ["Ga", 0.1467, 0.7954, 0.9249], ["O", 0.7965, 0.9806, 0.697], ["Ti", 0.4745, 0.6327, 0.6753], ["O", 0.4015, 0.2774, 0.9106], ["Ti", 0.5803, 0.3602, 0.8859], ["O", 0.1729, 0.8239, 0.6486], ["Ti", 0.857, 0.0828, 0.7733], ["O", 0.3888, 0.0472, 0.8206], ["O", 0.8371, 0.1699, 0.6488], ["Ti", 0.8354, 0.1713, 0.6888], ["O", 0.6037, 0.9959, 0.8556], ["O", 0.9315, 0.7941, 0.6973], ["Ga", 0.3443, 0.3815, 0.936], ["O", 0.4923, 0.495, 0.9614], ["O", 0.9239, 0.9742, 0.7584], ["Ti", 0.1048, 0.4631, 0.9342], ["O", 0.9733, 0.138, 0.811], ["O", 0.5232, 0.4572, 0.8631], ["O", 0.4841, 0.0001, 0.6487], ["O", 0.1658, 0.7825, 0.7846], ["O", 0.4705, 0.7964, 0.6955], ["Ti", 0.0339, 0.8835, 0.7713], ["Ga", 0.1539, 0.2435, 0.7876], ["Ti", 0.3032, 0.6406, 0.8834], ["O", 0.441, 0.1359, 0.7551], ["O", 0.4784, 0.7832, 0.9016], ["O", 0.8936, 0.7069, 0.7569], ["O", 0.6742, 0.1319, 0.7945], ["O", 0.9949, 0.5251, 0.6493], ["O", 0.6333, 0.2791, 0.8531], ["O", 0.345, 0.6769, 0.6492], ["Ga", 0.3688, 0.1789, 0.7964], ["O", 0.1727, 0.3456, 0.9609], ["Ga", 0.4181, 0.1258, 0.932], ["O", 0.3369, 0.9354, 0.9174], ["Ga", 0.5548, 0.0573, 0.7618], ["O", 0.4237, 0.8139, 0.8062], ["O", 0.183, 0.3157, 0.6493], ["Ti", 0.987, 0.654, 0.6758], ["O", 0.9739, 0.9956, 0.9632], ["O", 0.5696, 0.7219, 0.754], ["O", 0.5954, 0.2021, 0.9116], ["O", 0.7019, 0.0298, 0.7447], ["Ga", 0.6664, 0.9166, 0.8851], ["Ti", 0.5278, 0.1816, 0.6753], ["O", 0.6596, 0.8069, 0.648], ["O", 0.7251, 0.5088, 0.9052], ["Ti", 0.8093, 0.9682, 0.9441], ["Ti", 0.887, 0.9517, 0.827], ["O", 0.1816, 0.566, 0.7435], ["O", 0.9764, 0.983, 0.6482], ["O", 0.6472, 0.3169, 0.648], ["O", 0.7384, 0.052, 0.9155], ["O", 0.4534, 0.2699, 0.6991], ["O", 0.6541, 0.8462, 0.966], ["O", 0.3637, 0.0049, 0.6965], ["O", 0.2466, 0.7547, 0.8561], ["O", 0.0062, 0.3138, 0.7047], ["Ti", 0.3004, 0.097, 0.7257], ["Ti", 0.8157, 0.6863, 0.923], ["O", 0.1984, 0.1007, 0.773], ["O", 0.8276, 0.1503, 0.965], ["O", 0.6163, 0.499, 0.7373], ["O", 0.7007, 0.322, 0.9636], ["O", 0.5118, 0.0109, 0.9631], ["Ga", 0.4014, 0.4567, 0.8361], ["O", 0.337, 0.6844, 0.9624], ["O", 0.2694, 0.476, 0.9113], ["O", 0.4175, 0.868, 0.7475]]}, "definitions": "The barrier for holes is the channel's valence edge less the insulator's, and that for electrons is the insulator's conduction edge less the channel's. By our own rule, the glass's valence edge passes over one filled level for every 20 anions, which in oxides usually puts it 0.2 to 0.7 eV under the highest, and with nitrogen can put it further. Its conduction edge passes over up to as many empty levels that are spread over fewer than ten atoms.", "run_times": ["r²SCAN and HSE06 on the channel's crystal (8 atoms): 8 s on 16 vCPUs (Intel Xeon).", "melt, quench and vibrations of the glass with PET-MAD, 6 runs (114 atoms): 1,503 to 3,183 s each on 4 vCPUs (AMD EPYC, Intel Xeon).", "r²SCAN relaxation of the glass in the DFT code, 6 runs (114 atoms): 190 to 636 s each on 16 vCPUs (AMD EPYC).", "levels of the glass in the DFT code, once with HSE06 and twice with dielectric-dependent PBE0, 6 runs (114 atoms): 344 to 808 s each on 16 vCPUs (AMD EPYC).", "melt and quench of the insulator on the channel with PET-MAD, 10 runs (277 atoms): 732 to 2,500 s each on 16 vCPUs (AMD EPYC, Intel Xeon).", "r²SCAN relaxation of the stack in the DFT code, 10 runs (373 atoms): 135 to 520 s each on 16 vCPUs (AMD EPYC, Intel Xeon)."]}